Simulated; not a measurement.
{"material": "amorphous Hf₀.₇B₀.₃O₁.₈₅ on 4H-SiC", "family": "amorphous insulators on GaN and silicon carbide", "design": {"channel": "4H-SiC", "host": "Hf", "guest": "B", "share": 0.3, "nitrogen": 0}, "what": "one cell of amorphous Hf₀.₇B₀.₃O₁.₈₅", "formula": "Hf28B12O74", "method": "Quenched from the melt with the learned potential PET-MAD, which also gave the vibrations, and relaxed with its cell in r²SCAN (our DFT code). The gap with vibrations is from one snapshot, so its difference from the gap at rest is noisy. A gap is at Γ. It passes over one filled level for every 20 anions, and up to as many empty ones that are spread over fewer than ten atoms. The optical permittivity is from r²SCAN in VASP.", "check_against_measurements": {"summary": "Barriers for holes were compared with 18 photoemission values from three groups, mostly of simple oxides on GaN. A change of insulator within one group's values was 0.63 eV off, against 1.03 eV for predicting no change, but among the metal oxides alone it was hardly better than predicting no change. Barriers for electrons failed the same check (1.6 eV off, no better than no change), and oxynitrides, the interface's own dipole and the other properties are unchecked.", "properties": {"barrier for holes": {"bar": "missed, with an error in a change of 0.63 eV, where 0.5 was allowed and predicting no change gives 1.03", "least_change_taken_as_resolved": "0.65 eV"}}, "failed": {"barrier for electrons": "an error in a change of 1.63 eV, against a bar of 0.50 and 1.60 for predicting no change"}}, "known_limit": "Against 12 measured cases on GaN and SiC, ten of this method's conduction edges were within about 0.8 eV, as often high as low. MgO's was about 3 eV too low, and that of an oxide of Al and Ti 1.5 eV too high. So a change in the barrier for electrons between insulators was no better than predicting none.", "caveats": ["By our own rule, a cell is partly crystallised if its cations' strongest Bragg peak is over half a perfect crystal's. Glassy ones have 0.15 to 0.4 of it, and some lie between.", "The hybrid's gaps of these glasses can miss those of real films by about 2 eV either way. Silica's is 9.9 eV against a measured 8.9 (Afanas'ev and Stesmans, 2000), and MgO's barriers on GaN are 2.3 eV for holes and 0.1 for electrons, against a measured 1.2 and 2.8 (Supardan and colleagues, 2019)."], "quench_ps": 14.1, "partly_crystallised": false, "density_g_cm3": 7.08, "optical_permittivity_zz": 3.594, "gap_ev": {"r2scan": 4.749, "hse06": 5.881, "dielectric_dependent_pbe0": 6.916, "dielectric_dependent_pbe0_with_vibrations": 6.503}, "cations": {"B": {"anions_around": 3.0, "median_bond_angstrom": 1.367}, "Hf": {"anions_around": 6.179, "median_bond_angstrom": 2.106}}, "largest_force_left_ev_angstrom": 0.054, "structure_from_learned_potential": {"lattice_angstrom": [[11.419, 0.0, 0.0], [0.0, 11.419, 0.0], [0.0, 0.0, 11.419]], "sites_fractional": [["B", 0.5743, 0.6535, 0.1744], ["O", 0.2673, 0.1158, 0.2052], ["O", 0.487, 0.9914, 0.9102], ["O", 0.2115, 0.7665, 0.5389], ["O", 0.3978, 0.6326, 0.5915], ["O", 0.7972, 0.3441, 0.1084], ["B", 0.8256, 0.4101, 0.006], ["B", 0.1807, 0.706, 0.4424], ["O", 0.6067, 0.5594, 0.1087], ["Hf", 0.647, 0.3531, 0.4833], ["O", 0.3857, 0.1573, 0.0102], ["O", 0.0788, 0.2854, 0.553], ["Hf", 0.9287, 0.3434, 0.2439], ["Hf", 0.632, 0.8903, 0.494], ["O", 0.6791, 0.9958, 0.1352], ["O", 0.5418, 0.5441, 0.7751], ["O", 0.5147, 0.2299, 0.4526], ["Hf", 0.5761, 0.8985, 0.0414], ["O", 0.0623, 0.3014, 0.1416], ["O", 0.1186, 0.5996, 0.4726], ["Hf", 0.2458, 0.9399, 0.1539], ["B", 0.4363, 0.1075, 0.1106], ["O", 0.1928, 0.482, 0.6426], ["O", 0.5721, 0.349, 0.6611], ["B", 0.2115, 0.0196, 0.6262], ["Hf", 0.3071, 0.7957, 0.91], ["O", 0.734, 0.4424, 0.9412], ["O", 0.1776, 0.7314, 0.3298], ["O", 0.6777, 0.9476, 0.3417], ["O", 0.6033, 0.7617, 0.1375], ["O", 0.2327, 0.1256, 0.6867], ["O", 0.0432, 0.6004, 0.8115], ["O", 0.9755, 0.1266, 0.9341], ["O", 0.5388, 0.8182, 0.6961], ["Hf", 0.3294, 0.0704, 0.8594], ["Hf", 0.8061, 0.6662, 0.5945], ["O", 0.6666, 0.8647, 0.8864], ["O", 0.6645, 0.7029, 0.4888], ["O", 0.5094, 0.4752, 0.4899], ["Hf", 0.1724, 0.4124, 0.4781], ["Hf", 0.1231, 0.6461, 0.6704], ["O", 0.5706, 0.3707, 0.2799], ["Hf", 0.4225, 0.2771, 0.3005], ["O", 0.9504, 0.9468, 0.8218], ["O", 0.0733, 0.8863, 0.1546], ["O", 0.1713, 0.9965, 0.3331], ["Hf", 0.5858, 0.9967, 0.7651], ["B", 0.7342, 0.9847, 0.2401], ["O", 0.9457, 0.0129, 0.4839], ["O", 0.9695, 0.7414, 0.6279], ["B", 0.9962, 0.854, 0.062], ["Hf", 0.9251, 0.1884, 0.5142], ["Hf", 0.0537, 0.2794, 0.9561], ["Hf", 0.0556, 0.5849, 0.9809], ["O", 0.4526, 0.1309, 0.7435], ["Hf", 0.1942, 0.3052, 0.7207], ["O", 0.9437, 0.791, 0.3393], ["O", 0.7737, 0.8603, 0.6055], ["Hf", 0.697, 0.4377, 0.7556], ["Hf", 0.4101, 0.1459, 0.568], ["B", 0.2454, 0.0919, 0.3211], ["O", 0.3084, 0.1522, 0.4023], ["Hf", 0.9889, 0.9518, 0.3213], ["O", 0.2367, 0.953, 0.9768], ["O", 0.7608, 0.2266, 0.5138], ["O", 0.3365, 0.3899, 0.7987], ["O", 0.1122, 0.9615, 0.6347], ["O", 0.2166, 0.2178, 0.8916], ["O", 0.4683, 0.7468, 0.9334], ["O", 0.3109, 0.9856, 0.5634], ["O", 0.9313, 0.9457, 0.0238], ["O", 0.4658, 0.8196, 0.4715], ["O", 0.5023, 0.1748, 0.1818], ["O", 0.2869, 0.3968, 0.3495], ["O", 0.7862, 0.4073, 0.3735], ["O", 0.7519, 0.6345, 0.7601], ["Hf", 0.3628, 0.8127, 0.6237], ["O", 0.8707, 0.5378, 0.2482], ["O", 0.222, 0.6592, 0.9932], ["Hf", 0.1946, 0.435, 0.1903], ["Hf", 0.616, 0.3923, 0.1096], ["O", 0.0476, 0.3393, 0.7964], ["O", 0.9409, 0.4347, 0.9864], ["O", 0.5137, 0.3604, 0.979], ["O", 0.7177, 0.0983, 0.788], ["O", 0.7951, 0.2895, 0.7578], ["O", 0.9467, 0.2084, 0.3414], ["O", 0.9913, 0.7438, 0.0205], ["O", 0.7443, 0.4867, 0.5937], ["O", 0.0752, 0.5709, 0.1613], ["O", 0.259, 0.7133, 0.7584], ["O", 0.429, 0.9855, 0.1265], ["B", 0.9512, 0.0087, 0.9234], ["Hf", 0.5074, 0.6436, 0.4442], ["O", 0.181, 0.4261, 1.0], ["O", 0.3024, 0.576, 0.1697], ["O", 0.3252, 0.317, 0.5792], ["O", 0.8507, 0.0095, 0.2456], ["Hf", 0.3452, 0.3337, 0.9721], ["O", 0.8805, 0.5882, 0.4435], ["Hf", 0.0151, 0.6362, 0.3146], ["B", 0.8333, 0.5151, 0.3602], ["Hf", 0.9394, 0.9302, 0.6533], ["B", 0.2804, 0.6677, 0.1042], ["O", 0.5161, 0.6382, 0.2771], ["O", 0.8914, 0.1169, 0.679], ["O", 0.3292, 0.9133, 0.773], ["O", 0.0608, 0.4324, 0.3357], ["B", 0.8012, 0.172, 0.7432], ["O", 0.557, 0.0231, 0.5823], ["O", 0.3175, 0.7818, 0.1192], ["Hf", 0.4297, 0.4627, 0.6592], ["Hf", 0.6011, 0.7129, 0.8189], ["O", 0.3425, 0.3449, 0.1475]]}, "structure_after_r2scan": {"lattice_angstrom": [[11.463, 0.069, -0.217], [0.069, 10.968, -0.058], [-0.217, -0.058, 11.778]], "sites_fractional": [["B", 0.5975, 0.6527, 0.1848], ["O", 0.3401, 0.0955, 0.2724], ["O", 0.494, 0.0024, 0.9018], ["O", 0.2048, 0.742, 0.5483], ["O", 0.4093, 0.6349, 0.6081], ["O", 0.7957, 0.334, 0.0988], ["B", 0.8163, 0.407, 0.0013], ["B", 0.2182, 0.6678, 0.4556], ["O", 0.6572, 0.5502, 0.1524], ["Hf", 0.6392, 0.3515, 0.4734], ["O", 0.407, 0.1866, 0.9865], ["O", 0.0622, 0.2783, 0.5512], ["Hf", 0.9286, 0.319, 0.2335], ["Hf", 0.6223, 0.8939, 0.4914], ["O", 0.6757, 0.9936, 0.1396], ["O", 0.5461, 0.5338, 0.7845], ["O", 0.4958, 0.2234, 0.4463], ["Hf", 0.5774, 0.9005, 0.0326], ["O", 0.0546, 0.2898, 0.1287], ["O", 0.1317, 0.5777, 0.4389], ["Hf", 0.2611, 0.9573, 0.155], ["B", 0.4586, 0.1328, 0.0824], ["O", 0.1665, 0.4792, 0.6282], ["O", 0.5756, 0.343, 0.6542], ["B", 0.2039, 0.0203, 0.6339], ["Hf", 0.301, 0.795, 0.9007], ["O", 0.7254, 0.4279, 0.9296], ["O", 0.3063, 0.6655, 0.3869], ["O", 0.6589, 0.948, 0.3398], ["O", 0.6007, 0.7532, 0.1195], ["O", 0.2206, 0.1286, 0.697], ["O", 0.0535, 0.6274, 0.831], ["O", 0.9659, 0.1381, 0.9055], ["O", 0.5352, 0.8242, 0.7028], ["Hf", 0.33, 0.0811, 0.8568], ["Hf", 0.7898, 0.6612, 0.5821], ["O", 0.6698, 0.8621, 0.8893], ["O", 0.6444, 0.7047, 0.4929], ["O", 0.5007, 0.4749, 0.4921], ["Hf", 0.1789, 0.3794, 0.4706], ["Hf", 0.1126, 0.6434, 0.6797], ["O", 0.5662, 0.3717, 0.2914], ["Hf", 0.4195, 0.2729, 0.2929], ["O", 0.9472, 0.9387, 0.8156], ["O", 0.0805, 0.919, 0.1457], ["O", 0.1684, 0.0169, 0.3176], ["Hf", 0.5854, 0.0043, 0.7616], ["B", 0.7226, 0.9595, 0.2427], ["O", 0.9492, 0.0018, 0.4815], ["O", 0.96, 0.7268, 0.6215], ["B", 0.9962, 0.877, 0.0646], ["Hf", 0.9133, 0.1812, 0.504], ["Hf", 0.0469, 0.2898, 0.947], ["Hf", 0.0492, 0.5989, 0.9933], ["O", 0.4466, 0.1398, 0.7401], ["Hf", 0.1841, 0.3156, 0.7235], ["O", 0.0234, 0.7939, 0.3468], ["O", 0.7691, 0.8645, 0.5979], ["Hf", 0.702, 0.4362, 0.7466], ["Hf", 0.4039, 0.1497, 0.5707], ["B", 0.2504, 0.1002, 0.3479], ["O", 0.2544, 0.1846, 0.4325], ["Hf", 0.9921, 0.9665, 0.317], ["O", 0.2501, 0.9602, 0.9785], ["O", 0.7468, 0.2111, 0.5023], ["O", 0.3272, 0.4041, 0.8008], ["O", 0.1117, 0.95, 0.6434], ["O", 0.21, 0.2288, 0.895], ["O", 0.4633, 0.752, 0.9283], ["O", 0.2984, 0.9914, 0.5655], ["O", 0.9311, 0.9677, 0.0141], ["O", 0.4554, 0.8301, 0.4827], ["O", 0.5236, 0.2057, 0.1536], ["O", 0.2954, 0.3984, 0.3423], ["O", 0.7851, 0.3914, 0.368], ["O", 0.745, 0.6334, 0.7469], ["Hf", 0.3584, 0.8124, 0.6267], ["O", 0.8788, 0.5128, 0.2443], ["O", 0.2171, 0.6843, 0.0116], ["Hf", 0.192, 0.4302, 0.1945], ["Hf", 0.6157, 0.3829, 0.1251], ["O", 0.0446, 0.3645, 0.797], ["O", 0.9292, 0.4469, 0.988], ["O", 0.4886, 0.4238, 0.0193], ["O", 0.7264, 0.0987, 0.7813], ["O", 0.8081, 0.2914, 0.7439], ["O", 0.9369, 0.1701, 0.3269], ["O", 0.9811, 0.7576, 0.0403], ["O", 0.7416, 0.4795, 0.5815], ["O", 0.0811, 0.5809, 0.1743], ["O", 0.2589, 0.7062, 0.7587], ["O", 0.4373, 0.0112, 0.1051], ["B", 0.9464, 0.0142, 0.9082], ["Hf", 0.4766, 0.6451, 0.4321], ["O", 0.1685, 0.4409, 0.005], ["O", 0.3092, 0.5659, 0.1591], ["O", 0.3217, 0.324, 0.59], ["O", 0.8394, 0.9351, 0.2506], ["Hf", 0.3354, 0.365, 0.9752], ["O", 0.8588, 0.5964, 0.4222], ["Hf", 0.0091, 0.6237, 0.3197], ["B", 0.8273, 0.5028, 0.3478], ["Hf", 0.9377, 0.9223, 0.6489], ["B", 0.2816, 0.6753, 0.1178], ["O", 0.5388, 0.6528, 0.2821], ["O", 0.8904, 0.1103, 0.6648], ["O", 0.3247, 0.9181, 0.7721], ["O", 0.0647, 0.3955, 0.3275], ["B", 0.8083, 0.1691, 0.7334], ["O", 0.5517, 0.0303, 0.5863], ["O", 0.3139, 0.7892, 0.1611], ["Hf", 0.4357, 0.4626, 0.662], ["Hf", 0.5995, 0.7119, 0.818], ["O", 0.3101, 0.3088, 0.1428]]}, "run_times": ["r²SCAN and HSE06 on the channel's crystal in our DFT code (8 atoms): 8 s on 16 vCPUs (Intel Xeon).", "melt, quench and vibrations of the glass with PET-MAD, 6 runs (114 atoms): 2,538 to 2,713 s each on 4 vCPUs (AMD EPYC).", "r²SCAN relaxation of the glass in our DFT code, 6 runs (114 atoms): 170 to 969 s each on 16 vCPUs (AMD EPYC, Intel Xeon).", "levels of the glass in our DFT code, once with HSE06 and twice with dielectric-dependent PBE0, 6 runs (114 atoms): 505 to 909 s each on 16 vCPUs (AMD EPYC, Intel Xeon).", "melt and quench of the insulator on the channel with PET-MAD, 10 runs (277 atoms): 1,124 to 2,209 s each on 16 vCPUs (AMD EPYC, Intel Xeon).", "r²SCAN relaxation of the stack in our DFT code, 10 runs (373 atoms): 252 to 742 s each on 16 vCPUs (Intel Xeon)."]}